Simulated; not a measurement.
{"formula": "LiLa2CrO6", "space_group": "P-1", "property": "effective masses", "method": {"name": "r²SCAN+U without spin–orbit coupling or phonons, as the bare bands' conductivity masses, averaged over each edge's carriers at 300 K", "program": "The DFT code and BoltzTraP2 26.3.1"}, "notes": ["A carrier's mass is the harmonic mean over directions.", "The distance to the next band is the least at one k-point, among the states within 0.1 eV of the edge.", "A density-of-states mass is that of one band with both spins which would hold as many carriers.", "The moments are held in their order, which a real crystal may have lost at 300 K. Another order, even of nearly the same energy, can halve or double a heavy mass.", "Values are capped at 50 mₑ. A heavier mass is only rough, and the interpolation's noise can make it far too light.", "These masses can depend strongly on the U, and with the same U two codes differed by a quarter in one of our tests. Real carriers in such a crystal may hop as small polarons, which are left out.", "Coordinates of k are in the reciprocal axes of the conventional cell.", "The remaining notes are on the crystal's structure and ground state.", "r²SCAN+U can choose the wrong magnetic order, or give one to a crystal that really has none."], "caution": "Some of these results are doubtful; see the notes after them.", "values": {"electron_mass_mₑ": 8.6, "electron_masses_by_direction_mₑ": {"at 4° from [110]": 5.3, "at 4° from [1−10]": 6.9, "at 2° from the normal to the ab plane": "over 50"}, "electron_density_of_states_mass_mₑ": 7.4, "effective_density_of_conduction_states_at_300_K_per_cm3": 5.1e+20, "conduction_bottom_at": "near k = (0.22, −0.19, 0.22)", "distance_to_the_next_conduction_band_of_its_spin_eV": 0.2, "distance_to_the_conduction_bottom_of_the_other_spin_eV": 0.87, "hole_mass_mₑ": 19, "hole_masses_by_direction_mₑ": {"at 4° from [110]": 8.8, "at 5° from [1−10]": 28, "at 5° from the normal to the ab plane": "over 50"}, "hole_density_of_states_mass_mₑ": 11, "effective_density_of_valence_states_at_300_K_per_cm3": 8.9e+20, "valence_top_at": "near k = (0.25, −0.25, 0.5)", "distance_to_the_next_valence_band_of_its_spin_eV": 0.03, "distance_to_the_valence_top_of_the_other_spin_eV": 1.28}, "structure": {"cell": {"a": 5.785, "b": 5.797, "c": 8.545, "alpha": 101.21, "beta": 97.86, "gamma": 92.23}, "sites": [["Li", "2i", 0.167, 0.1644, 0.4992], ["La", "2i", 0.0354, 0.2964, 0.1504], ["La", "2i", 0.4733, 0.2062, 0.8507], ["Cr", "2i", 0.3207, 0.7071, 0.5585], ["O", "2i", 0.142, 0.9257, 0.6329], ["O", "2i", 0.2442, 0.477, 0.6421], ["O", "2i", 0.2481, 0.4944, 0.9959], ["O", "2i", 0.25, 0.9952, 0.0013], ["O", "2i", 0.2668, 0.6669, 0.3585], ["O", "2i", 0.4048, 0.1757, 0.3555]], "relaxed_in": "r²SCAN+U (U = 1 eV on Cr)", "starting_structure": "a guess, made by putting other elements into another crystal's structure, and relaxing or resizing it with learned potentials"}, "ground_state": {"method": "r²SCAN+U", "program": "dft", "energy_above_hull_meV_per_atom": 0, "magnetic_order": "ferromagnetic", "kind_of_order_is_decided_in_this_method": false}, "notes_on_the_results": {"notes": ["Electrons, whose edge lies at a point near k = (0.22, −0.19, 0.22): 5.28 mₑ at 4° from [110], 6.94 at 4° from [1−10] and 70 at 2° from the normal to the ab plane, with a harmonic mean of 8.63. Their density-of-states mass, that of one band with both spins which would hold as many carriers as all their valleys do, is 7.43 mₑ. At the edge's own wavevector, the next band of its spin lies 0.40 eV higher. Among the states within 0.1 eV of the edge, that vertical distance falls to about 0.20 eV. The other spin's edge lies about 0.87 eV higher.", "The valence band comes within 0.02 eV of its top at a point near k = (0.22, −0.19, 0.22) too.", "Holes, whose edge lies at a point near k = (0.25, −0.25, 0.5): 8.76 mₑ at 4° from [110], 28.0 at 5° from [1−10] and 87 at 5° from the normal to the ab plane, with a harmonic mean of 18.6. Their band comes within 0.02 eV of that edge at a point near k = (0.22, −0.19, 0.22), where the gap counts as direct. Their density-of-states mass, that of one band with both spins which would hold as many carriers as all their valleys do, is 10.8 mₑ. At the edge's own wavevector, the next band of its spin lies 0.20 eV lower. Among the states within 0.1 eV of the edge, that vertical distance falls to about 0.03 eV. The other spin's edge lies about 1.28 eV lower.", "HSE06 puts the conduction bottom near k = (0.21, −0.17, 0.07), so the electrons' masses may differ from these.", "HSE06 puts the valence top at zone-boundary point k = (0, 0, 0.5), so the holes' masses may differ from these.", "The gap of these bands, 0.63 eV, is well under HSE06's, 2.30, but HSE06 can overstate the gaps of such compounds, so either may be the nearer.", "The remaining notes are on the crystal's structure and ground state.", "The magnetic order is undecided, since the lowest states are too close to rank with confidence.", "The gap depends on the order: in r²SCAN+U and on the same k-points, another state, with opposed spins and no net moment, has a gap that is 0.11 eV wider.", "In our tests on oxides of tetravalent or pentavalent Cr, so narrow a gap in r²SCAN with a U was typically a quarter of HSE06's. So it may be several times too narrow, though the only one that we could set against measurement was too wide."], "on_the_method": {"known_error": "We have no test on magnets or on bands as narrow as its electrons' and holes', whose masses depend strongly on the functional and the U, and whose real carriers often hop as small polarons."}}, "run_times": {"this_property": ["r²SCAN+U single point with band energies, 5 runs (20 atoms, 192 k-points, spin-polarised): from 26 s (bands at 2 k-points) to 96 s (bands at 320 k-points) on 16 vCPUs, summing to 4.1 min.", "BoltzTraP2, band interpolation and Boltzmann transport (20 atoms, 4 bands, 363 irreducible k-points): 3 s on 4 vCPUs (AMD EPYC).", "Together these used 65 vCPU-minutes."]}}